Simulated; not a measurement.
{"formula": "La4GeBiTe2", "space_group": "P2/m", "property": "Bader charges", "method": {"name": "r²SCAN+rVV10, with Bader's analysis of the density", "program": "our DFT code", "known_error": "In our tests on over 100 crystals, our DFT code's and VASP's mean charges of an element differed by 0.01 e in the median, and by about 0.3 e at most, in perchlorates, where our DFT code's match a calculation with all the electrons."}, "notes": ["A Bader charge is not an oxidation state: in a salt it's usually smaller, and in an alloy it also counts how the atoms share the space.", "Our own script averages the atoms' charges, and gives any maximum of the density on a bond between two like atoms of a non-metal or metalloid to those atoms.", "Electrons between the atoms, as in an electride, count as an atom's unless the density has a maximum there.", "The values leave out spin–orbit coupling."], "structure": {"cell": {"a": 7.924, "b": 4.557, "c": 7.939, "beta": 109.3}, "sites": [["La", "2m", 0.2374, 0, 0.7589], ["La", "2n", 0.2306, 0.5, 0.2322], ["Ge", "1a", 0, 0, 0], ["Bi", "1f", 0, 0.5, 0.5], ["Te", "1e", 0.5, 0.5, 0], ["Te", "1g", 0.5, 0, 0.5]], "relaxed_in": "r²SCAN+rVV10", "starting_structure": "a calculated one from the Alexandria database"}, "values": {"mean_charges_e": {"La": 1.56, "Ge": -1.92, "Bi": -1.59, "Te": -1.36}, "mean_basin_volumes_Å3": {"La": 24.7, "Ge": 39.1, "Bi": 44.6, "Te": 44.1}}, "ground_state": {"method": "r²SCAN+rVV10", "program": "our DFT code", "energy_above_hull_meV_per_atom": 15, "magnetic_order": "none"}, "run_times": {"this_property": ["Our DFT code, r²SCAN+rVV10 single point with Bader charges (8 atoms, 336 k-points): 27 s on 16 vCPUs (AMD EPYC)."]}}